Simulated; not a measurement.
{"series": "on Ge(100)-(2×1), with one OH and one H on each dimer, and every OH on the same side of the row: a precursor of Al binds at O–H and loses Me as CH₄", "what_changes": "the rest of the precursor", "about": "These values are gathered from the members' own records, and the series may have further members that aren't given here. A pair of members is compared in the methods that have both. The methods disagree on it if two put it in opposite orders, each by more than any stated margin, and it's otherwise too close to tell if one is within that margin. Signs are counted likewise. A percentage is null where the mean size is within the margin. Agreement between methods doesn't show that they're right.", "quantities": [{"quantity": "the barrier from the lowest earlier minimum on the surface to the saddle, in eV", "methods_and_checks": ["Plane-wave PAW DFT on slabs in the DFT code, with no zero-point terms. A learned potential proposed the structures, r²SCAN+rVV10 converged them, and any other method is a single point on those. This sort of step missed our check against measurements. Against 4 measured apparent activation energies, of silanes with silica's OH and of water with Al–CH₃, with zero-point terms added, r²SCAN+rVV10 was off by 0.27 eV on average (31% of their mean size), and too low in 2. On the same structures the error was 0.26 eV (30%) in HSE06-D3(BJ), 0.28 eV (33%) in rev-vdW-DF2, 0.48 eV (56%) in RPBE. Of 5 differences over 0.3 eV between those cases, r²SCAN+rVV10 had the right sign in 3, and was off by 0.45 eV (55%) on average. One reference was measured in supercritical CO₂, and one is our slope through two measured rates. No barrier of a metal precursor, or on a nitride, was checked. As a rough test of energies, one molecule's ligand exchanges in r²SCAN+rVV10 released this share of a whole cycle's measured heat, which includes the film's condensation: 72% for Al₂O₃. RPBE has no dispersion term, so can put a state that dispersion binds, as it does a large adsorbed molecule, far too high. The methods' agreement is therefore also counted without it. A value “on a cluster” is a hybrid's on the slab, corrected to the named method on a cluster that is cut from it, and so isn't independent of that hybrid's."], "members": [{"member": "AlMe₂(OiPr) monomer", "r²SCAN+rVV10": 0.94, "CCSD(T) on a cluster": 1.14, "HSE06-D3(BJ)": 0.96, "rev-vdW-DF2": 0.91, "RPBE": 0.7, "ωB97M-V": 1.14}, {"member": "AlMe₃ monomer", "r²SCAN+rVV10": 0.82, "CCSD(T) on a cluster": 1.0, "HSE06-D3(BJ)": 0.83, "rev-vdW-DF2": 0.78, "RPBE": 0.53, "ωB97M-V": 1.02}], "agreement": {"margin": 0.03, "all methods but CCSD(T) on a cluster and RPBE": {"on_each_member's_sign": {"agree": 2, "disagree": 0}, "on_each_pair's_order": {"agree": 1, "disagree": 0}}, "all methods": {"on_each_member's_sign": {"agree": 2, "disagree": 0}, "on_each_pair's_order": {"agree": 1, "disagree": 0}}, "HSE06-D3(BJ) against r²SCAN+rVV10": {"on_each_member's_sign": {"agree": 2, "disagree": 0}, "on_each_pair's_order": {"agree": 1, "disagree": 0}, "mean_difference": 0.015, "mean_absolute_difference_as_percent_of_the_mean_size": 1.7, "mean_absolute_difference_in_changes_between_members_as_percent_of_their_mean_size": 8.3}, "rev-vdW-DF2 against r²SCAN+rVV10": {"on_each_member's_sign": {"agree": 2, "disagree": 0}, "on_each_pair's_order": {"agree": 1, "disagree": 0}, "mean_difference": -0.035, "mean_absolute_difference_as_percent_of_the_mean_size": 4.0, "mean_absolute_difference_in_changes_between_members_as_percent_of_their_mean_size": 8.3}, "ωB97M-V against r²SCAN+rVV10": {"on_each_member's_sign": {"agree": 2, "disagree": 0}, "on_each_pair's_order": {"agree": 1, "disagree": 0}, "mean_difference": 0.2, "mean_absolute_difference_as_percent_of_the_mean_size": 22.7, "mean_absolute_difference_in_changes_between_members_as_percent_of_their_mean_size": 0.0}, "CCSD(T) on a cluster against r²SCAN+rVV10": {"on_each_member's_sign": {"agree": 2, "disagree": 0}, "on_each_pair's_order": {"agree": 1, "disagree": 0}, "mean_difference": 0.19, "mean_absolute_difference_as_percent_of_the_mean_size": 21.6, "mean_absolute_difference_in_changes_between_members_as_percent_of_their_mean_size": 16.7}, "RPBE against r²SCAN+rVV10": {"on_each_member's_sign": {"agree": 2, "disagree": 0}, "on_each_pair's_order": {"agree": 1, "disagree": 0}, "mean_difference": -0.265, "mean_absolute_difference_as_percent_of_the_mean_size": 30.1, "mean_absolute_difference_in_changes_between_members_as_percent_of_their_mean_size": 41.7}}}, {"quantity": "the largest rise on the whole way from the reactants to the products, any desorption included, in eV", "methods_and_checks": ["Plane-wave PAW DFT on slabs in the DFT code, with no zero-point terms. A learned potential proposed the structures, r²SCAN+rVV10 converged them, and any other method is a single point on those. This sort of step missed our check against measurements. Against 4 measured apparent activation energies, of silanes with silica's OH and of water with Al–CH₃, with zero-point terms added, r²SCAN+rVV10 was off by 0.27 eV on average (31% of their mean size), and too low in 2. On the same structures the error was 0.26 eV (30%) in HSE06-D3(BJ), 0.28 eV (33%) in rev-vdW-DF2, 0.48 eV (56%) in RPBE. Of 5 differences over 0.3 eV between those cases, r²SCAN+rVV10 had the right sign in 3, and was off by 0.45 eV (55%) on average. One reference was measured in supercritical CO₂, and one is our slope through two measured rates. No barrier of a metal precursor, or on a nitride, was checked. As a rough test of energies, one molecule's ligand exchanges in r²SCAN+rVV10 released this share of a whole cycle's measured heat, which includes the film's condensation: 72% for Al₂O₃. RPBE has no dispersion term, so can put a state that dispersion binds, as it does a large adsorbed molecule, far too high. The methods' agreement is therefore also counted without it. A value “on a cluster” is a hybrid's on the slab, corrected to the named method on a cluster that is cut from it, and so isn't independent of that hybrid's."], "members": [{"member": "AlMe₂(OiPr) monomer", "r²SCAN+rVV10": 0.94, "CCSD(T) on a cluster": 1.14, "HSE06-D3(BJ)": 0.96, "rev-vdW-DF2": 0.91, "RPBE": 0.7, "ωB97M-V": 1.14}, {"member": "AlMe₃ monomer", "r²SCAN+rVV10": 0.82, "CCSD(T) on a cluster": 1.0, "HSE06-D3(BJ)": 0.83, "rev-vdW-DF2": 0.78, "RPBE": 0.53, "ωB97M-V": 1.02}], "agreement": {"margin": 0.03, "all methods but CCSD(T) on a cluster and RPBE": {"on_each_member's_sign": {"agree": 2, "disagree": 0}, "on_each_pair's_order": {"agree": 1, "disagree": 0}}, "all methods": {"on_each_member's_sign": {"agree": 2, "disagree": 0}, "on_each_pair's_order": {"agree": 1, "disagree": 0}}, "HSE06-D3(BJ) against r²SCAN+rVV10": {"on_each_member's_sign": {"agree": 2, "disagree": 0}, "on_each_pair's_order": {"agree": 1, "disagree": 0}, "mean_difference": 0.015, "mean_absolute_difference_as_percent_of_the_mean_size": 1.7, "mean_absolute_difference_in_changes_between_members_as_percent_of_their_mean_size": 8.3}, "rev-vdW-DF2 against r²SCAN+rVV10": {"on_each_member's_sign": {"agree": 2, "disagree": 0}, "on_each_pair's_order": {"agree": 1, "disagree": 0}, "mean_difference": -0.035, "mean_absolute_difference_as_percent_of_the_mean_size": 4.0, "mean_absolute_difference_in_changes_between_members_as_percent_of_their_mean_size": 8.3}, "ωB97M-V against r²SCAN+rVV10": {"on_each_member's_sign": {"agree": 2, "disagree": 0}, "on_each_pair's_order": {"agree": 1, "disagree": 0}, "mean_difference": 0.2, "mean_absolute_difference_as_percent_of_the_mean_size": 22.7, "mean_absolute_difference_in_changes_between_members_as_percent_of_their_mean_size": 0.0}, "CCSD(T) on a cluster against r²SCAN+rVV10": {"on_each_member's_sign": {"agree": 2, "disagree": 0}, "on_each_pair's_order": {"agree": 1, "disagree": 0}, "mean_difference": 0.19, "mean_absolute_difference_as_percent_of_the_mean_size": 21.6, "mean_absolute_difference_in_changes_between_members_as_percent_of_their_mean_size": 16.7}, "RPBE against r²SCAN+rVV10": {"on_each_member's_sign": {"agree": 2, "disagree": 0}, "on_each_pair's_order": {"agree": 1, "disagree": 0}, "mean_difference": -0.265, "mean_absolute_difference_as_percent_of_the_mean_size": 30.1, "mean_absolute_difference_in_changes_between_members_as_percent_of_their_mean_size": 41.7}}}, {"quantity": "the saddle's energy from the gas, in eV", "methods_and_checks": ["Plane-wave PAW DFT on slabs in the DFT code, with no zero-point terms. A learned potential proposed the structures, r²SCAN+rVV10 converged them, and any other method is a single point on those. This sort of step missed our check against measurements. Against 4 measured apparent activation energies, of silanes with silica's OH and of water with Al–CH₃, with zero-point terms added, r²SCAN+rVV10 was off by 0.27 eV on average (31% of their mean size), and too low in 2. On the same structures the error was 0.26 eV (30%) in HSE06-D3(BJ), 0.28 eV (33%) in rev-vdW-DF2, 0.48 eV (56%) in RPBE. Of 5 differences over 0.3 eV between those cases, r²SCAN+rVV10 had the right sign in 3, and was off by 0.45 eV (55%) on average. One reference was measured in supercritical CO₂, and one is our slope through two measured rates. No barrier of a metal precursor, or on a nitride, was checked. As a rough test of energies, one molecule's ligand exchanges in r²SCAN+rVV10 released this share of a whole cycle's measured heat, which includes the film's condensation: 72% for Al₂O₃. RPBE has no dispersion term, so can put a state that dispersion binds, as it does a large adsorbed molecule, far too high. The methods' agreement is therefore also counted without it. A value “on a cluster” is a hybrid's on the slab, corrected to the named method on a cluster that is cut from it, and so isn't independent of that hybrid's."], "members": [{"member": "AlMe₂(OiPr) monomer", "r²SCAN+rVV10": -1.0, "CCSD(T) on a cluster": -0.82, "HSE06-D3(BJ)": -0.98, "rev-vdW-DF2": -0.82, "RPBE": 0.35, "ωB97M-V": -0.83}, {"member": "AlMe₃ monomer", "r²SCAN+rVV10": -0.68, "CCSD(T) on a cluster": -0.5, "HSE06-D3(BJ)": -0.67, "rev-vdW-DF2": -0.55, "RPBE": 0.24, "ωB97M-V": -0.51}], "agreement": {"margin": 0.03, "all methods but CCSD(T) on a cluster and RPBE": {"on_each_member's_sign": {"agree": 2, "disagree": 0}, "on_each_pair's_order": {"agree": 1, "disagree": 0}}, "all methods": {"on_each_member's_sign": {"agree": 0, "disagree": 2}, "on_each_pair's_order": {"agree": 0, "disagree": 1}}, "HSE06-D3(BJ) against r²SCAN+rVV10": {"on_each_member's_sign": {"agree": 2, "disagree": 0}, "on_each_pair's_order": {"agree": 1, "disagree": 0}, "mean_difference": 0.015, "mean_absolute_difference_as_percent_of_the_mean_size": 1.8, "mean_absolute_difference_in_changes_between_members_as_percent_of_their_mean_size": 3.1}, "rev-vdW-DF2 against r²SCAN+rVV10": {"on_each_member's_sign": {"agree": 2, "disagree": 0}, "on_each_pair's_order": {"agree": 1, "disagree": 0}, "mean_difference": 0.155, "mean_absolute_difference_as_percent_of_the_mean_size": 18.5, "mean_absolute_difference_in_changes_between_members_as_percent_of_their_mean_size": 15.6}, "ωB97M-V against r²SCAN+rVV10": {"on_each_member's_sign": {"agree": 2, "disagree": 0}, "on_each_pair's_order": {"agree": 1, "disagree": 0}, "mean_difference": 0.17, "mean_absolute_difference_as_percent_of_the_mean_size": 20.2, "mean_absolute_difference_in_changes_between_members_as_percent_of_their_mean_size": 0.0}, "CCSD(T) on a cluster against r²SCAN+rVV10": {"on_each_member's_sign": {"agree": 2, "disagree": 0}, "on_each_pair's_order": {"agree": 1, "disagree": 0}, "mean_difference": 0.18, "mean_absolute_difference_as_percent_of_the_mean_size": 21.4, "mean_absolute_difference_in_changes_between_members_as_percent_of_their_mean_size": 0.0}, "RPBE against r²SCAN+rVV10": {"on_each_member's_sign": {"agree": 0, "disagree": 2}, "on_each_pair's_order": {"agree": 0, "disagree": 1}, "mean_difference": 1.14, "mean_absolute_difference_as_percent_of_the_mean_size": 135.1, "mean_absolute_difference_in_changes_between_members_as_percent_of_their_mean_size": 134.4}}}, {"quantity": "the adsorption energy, in eV", "methods_and_checks": ["Plane-wave PAW DFT on slabs in the DFT code, with no zero-point terms. A learned potential proposed the structures, r²SCAN+rVV10 converged them, and any other method is a single point on those. This sort of step missed our check against measurements. Against 4 measured apparent activation energies, of silanes with silica's OH and of water with Al–CH₃, with zero-point terms added, r²SCAN+rVV10 was off by 0.27 eV on average (31% of their mean size), and too low in 2. On the same structures the error was 0.26 eV (30%) in HSE06-D3(BJ), 0.28 eV (33%) in rev-vdW-DF2, 0.48 eV (56%) in RPBE. Of 5 differences over 0.3 eV between those cases, r²SCAN+rVV10 had the right sign in 3, and was off by 0.45 eV (55%) on average. One reference was measured in supercritical CO₂, and one is our slope through two measured rates. No barrier of a metal precursor, or on a nitride, was checked. As a rough test of energies, one molecule's ligand exchanges in r²SCAN+rVV10 released this share of a whole cycle's measured heat, which includes the film's condensation: 72% for Al₂O₃. RPBE has no dispersion term, so can put a state that dispersion binds, as it does a large adsorbed molecule, far too high. The methods' agreement is therefore also counted without it. A value “on a cluster” is a hybrid's on the slab, corrected to the named method on a cluster that is cut from it, and so isn't independent of that hybrid's."], "members": [{"member": "AlMe₂(OiPr) monomer", "r²SCAN+rVV10": -1.94, "CCSD(T) on a cluster": -1.96, "HSE06-D3(BJ)": -1.94, "rev-vdW-DF2": -1.73, "RPBE": -0.35, "ωB97M-V": -1.97}, {"member": "AlMe₃ monomer", "r²SCAN+rVV10": -1.51, "CCSD(T) on a cluster": -1.51, "HSE06-D3(BJ)": -1.5, "rev-vdW-DF2": -1.33, "RPBE": -0.3, "ωB97M-V": -1.53}], "agreement": {"margin": 0.03, "all methods but CCSD(T) on a cluster and RPBE": {"on_each_member's_sign": {"agree": 2, "disagree": 0}, "on_each_pair's_order": {"agree": 1, "disagree": 0}}, "all methods": {"on_each_member's_sign": {"agree": 2, "disagree": 0}, "on_each_pair's_order": {"agree": 1, "disagree": 0}}, "HSE06-D3(BJ) against r²SCAN+rVV10": {"on_each_member's_sign": {"agree": 2, "disagree": 0}, "on_each_pair's_order": {"agree": 1, "disagree": 0}, "mean_difference": 0.005, "mean_absolute_difference_as_percent_of_the_mean_size": 0.3, "mean_absolute_difference_in_changes_between_members_as_percent_of_their_mean_size": 2.3}, "rev-vdW-DF2 against r²SCAN+rVV10": {"on_each_member's_sign": {"agree": 2, "disagree": 0}, "on_each_pair's_order": {"agree": 1, "disagree": 0}, "mean_difference": 0.195, "mean_absolute_difference_as_percent_of_the_mean_size": 11.3, "mean_absolute_difference_in_changes_between_members_as_percent_of_their_mean_size": 7.0}, "ωB97M-V against r²SCAN+rVV10": {"on_each_member's_sign": {"agree": 2, "disagree": 0}, "on_each_pair's_order": {"agree": 1, "disagree": 0}, "mean_difference": -0.025, "mean_absolute_difference_as_percent_of_the_mean_size": 1.4, "mean_absolute_difference_in_changes_between_members_as_percent_of_their_mean_size": 2.3}, "CCSD(T) on a cluster against r²SCAN+rVV10": {"on_each_member's_sign": {"agree": 2, "disagree": 0}, "on_each_pair's_order": {"agree": 1, "disagree": 0}, "mean_difference": -0.01, "mean_absolute_difference_as_percent_of_the_mean_size": 0.6, "mean_absolute_difference_in_changes_between_members_as_percent_of_their_mean_size": 4.7}, "RPBE against r²SCAN+rVV10": {"on_each_member's_sign": {"agree": 2, "disagree": 0}, "on_each_pair's_order": {"agree": 1, "disagree": 0}, "mean_difference": 1.4, "mean_absolute_difference_as_percent_of_the_mean_size": 81.2, "mean_absolute_difference_in_changes_between_members_as_percent_of_their_mean_size": 88.4}}}, {"quantity": "the reaction energy, in eV", "methods_and_checks": ["Plane-wave PAW DFT on slabs in the DFT code, with no zero-point terms. A learned potential proposed the structures, r²SCAN+rVV10 converged them, and any other method is a single point on those. This sort of step missed our check against measurements. Against 4 measured apparent activation energies, of silanes with silica's OH and of water with Al–CH₃, with zero-point terms added, r²SCAN+rVV10 was off by 0.27 eV on average (31% of their mean size), and too low in 2. On the same structures the error was 0.26 eV (30%) in HSE06-D3(BJ), 0.28 eV (33%) in rev-vdW-DF2, 0.48 eV (56%) in RPBE. Of 5 differences over 0.3 eV between those cases, r²SCAN+rVV10 had the right sign in 3, and was off by 0.45 eV (55%) on average. One reference was measured in supercritical CO₂, and one is our slope through two measured rates. No barrier of a metal precursor, or on a nitride, was checked. As a rough test of energies, one molecule's ligand exchanges in r²SCAN+rVV10 released this share of a whole cycle's measured heat, which includes the film's condensation: 72% for Al₂O₃. RPBE has no dispersion term, so can put a state that dispersion binds, as it does a large adsorbed molecule, far too high. The methods' agreement is therefore also counted without it. A value “on a cluster” is a hybrid's on the slab, corrected to the named method on a cluster that is cut from it, and so isn't independent of that hybrid's."], "members": [{"member": "AlMe₂(OiPr) monomer", "r²SCAN+rVV10": -2.72, "HSE06-D3(BJ)": -2.65, "rev-vdW-DF2": -2.52, "RPBE": -1.72, "ωB97M-V": -2.69}, {"member": "AlMe₃ monomer", "r²SCAN+rVV10": -2.6, "HSE06-D3(BJ)": -2.54, "rev-vdW-DF2": -2.42, "RPBE": -1.81, "ωB97M-V": -2.54}], "agreement": {"margin": 0.03, "all methods but RPBE": {"on_each_member's_sign": {"agree": 2, "disagree": 0}, "on_each_pair's_order": {"agree": 1, "disagree": 0}}, "all methods": {"on_each_member's_sign": {"agree": 2, "disagree": 0}, "on_each_pair's_order": {"agree": 0, "disagree": 1}}, "HSE06-D3(BJ) against r²SCAN+rVV10": {"on_each_member's_sign": {"agree": 2, "disagree": 0}, "on_each_pair's_order": {"agree": 1, "disagree": 0}, "mean_difference": 0.065, "mean_absolute_difference_as_percent_of_the_mean_size": 2.4, "mean_absolute_difference_in_changes_between_members_as_percent_of_their_mean_size": 8.3}, "rev-vdW-DF2 against r²SCAN+rVV10": {"on_each_member's_sign": {"agree": 2, "disagree": 0}, "on_each_pair's_order": {"agree": 1, "disagree": 0}, "mean_difference": 0.19, "mean_absolute_difference_as_percent_of_the_mean_size": 7.1, "mean_absolute_difference_in_changes_between_members_as_percent_of_their_mean_size": 16.7}, "ωB97M-V against r²SCAN+rVV10": {"on_each_member's_sign": {"agree": 2, "disagree": 0}, "on_each_pair's_order": {"agree": 1, "disagree": 0}, "mean_difference": 0.045, "mean_absolute_difference_as_percent_of_the_mean_size": 1.7, "mean_absolute_difference_in_changes_between_members_as_percent_of_their_mean_size": 25.0}, "RPBE against r²SCAN+rVV10": {"on_each_member's_sign": {"agree": 2, "disagree": 0}, "on_each_pair's_order": {"agree": 0, "disagree": 1}, "mean_difference": 0.895, "mean_absolute_difference_as_percent_of_the_mean_size": 33.6, "mean_absolute_difference_in_changes_between_members_as_percent_of_their_mean_size": 175.0}}}]}